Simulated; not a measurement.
{"formula": "TaRu3Al2", "space_group": "P4/mmm", "property": "orbital make-up of the electronic states", "method": {"name": "r²SCAN, with Löwdin's projections of the states", "program": "our DFT code", "known_error": "In our tests on 61 crystals, our DFT code and VASP agreed within 0.05 eV on a centre and 1 point on a share nine times in ten, but another choice of orbitals often changes a share by 10 to 60% of itself, and typically moves a centre by 0.1 eV, or by 0.3 for an early metal's d and 0.7 for a metal's p."}, "notes": ["Our DFT code projects the states on free atoms' orbitals, made orthogonal by Löwdin's method, and our own script averages over energy, so counts and shares are approximate.", "A shell's centre is the mean energy of the middle 80% of its filled states, over all its element's atoms, and its marks are the means around their 10% and 90% points. Its count includes its share of the bonds, so a formally empty shell has one too.", "Energies are from the Fermi level, and states are counted down to −12 eV, or −17 for Ta 5d and Al 3p. A shell may have gaps between its marks, so its centre is a mean and needn't be a level. Weight in a distant band can pull a mark far out, and the centre too.", "Densities of states are of both spins, and are converged to about 5%, except beside narrow peaks and in dips. Those at the Fermi level are averaged over about 0.1 eV, so beside a steep edge they take in its tail.", "The rest of the states lies in shells that aren't named, such as most elements' outer s, or in no orbital, as between the atoms. Most metals' empty p shells aren't projected on, so their neighbours' counts and shares take in part of that weight.", "These states are calculated without spin–orbit coupling, which would split Ta 5d."], "structure": {"cell": {"a": 3.072, "c": 9.01}, "sites": [["Ta", "1a", 0, 0, 0], ["Ru", "1d", 0.5, 0.5, 0.5], ["Ru", "2h", 0.5, 0.5, 0.1707], ["Al", "2g", 0, 0, 0.3439]], "relaxed_in": "r²SCAN", "starting_structure": "a calculated one from the Alexandria database"}, "values": {"filled_shells": {"Ta 5d": {"electrons_per_atom": 3.7, "centre_eV": -3.49, "lower_mark_eV": -5.4, "upper_mark_eV": -1.5}, "Ru 4d": {"electrons_per_atom": 7.5, "centre_eV": -2.52, "lower_mark_eV": -4.9, "upper_mark_eV": -0.7}, "Al 3p": {"electrons_per_atom": 2.1, "centre_eV": -3.68, "lower_mark_eV": -6.9, "upper_mark_eV": -1.0}}, "states_at_the_fermi_level_per_eV_per_atom": 0.32, "mean_states_per_eV_per_atom_in_ranges_from_the_fermi_level": {"−1.5 to 0 eV": 0.95, "−0.3 to 0 eV": 0.48, "0 to 0.3 eV": 0.25, "0 to 1.5 eV": 0.34}, "shares_at_the_fermi_level_percent": {"Ru 4d": 65, "Al 3p": 13, "Ta 5d": 11, "the rest": 11}, "states_at_the_fermi_level_per_eV_per_atom_of_its_element": {"Ta 5d": 0.2, "Ru 4d": 0.41, "Al 3p": 0.13}}, "ground_state": {"method": "r²SCAN", "program": "our DFT code", "energy_above_hull_meV_per_atom": 52, "magnetic_order": "none"}, "notes_on_the_results": {"notes": ["Within 1.5 eV of the Fermi level the density of states, per eV and atom and averaged over about 0.1 eV, is highest (1.57) at −1.15 eV. Within 1.5 eV of the Fermi level it is lowest (0.15) at +0.55 eV."]}, "run_times": {"this_property": ["Our DFT code, r²SCAN single point with density of states (6 atoms, 576 k-points, 3,528-point k-mesh for the density of states): 25 s on 4 vCPUs (AMD EPYC)."]}}